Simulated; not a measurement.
{"formula": "TlErTe2", "space_group": "R-3m", "property": "band gap under pressure", "method": {"name": "r²SCAN+rVV10, from cells of slightly less and more volume with the shape and atoms relaxed, at 0 K", "program": "our DFT code", "known_error": "In our tests of r²SCAN on nine mostly stiff crystals without moments, the gap's dE/d ln V was on average 1.0 eV from the measured one and its dE/dP 7 meV per GPa, though a soft crystal's error per GPa can be many times that; none of those tests used our PAW files with 4f in the core."}, "notes": ["With 4f held in the core, the band edges are those of the other electrons, and the real crystal may have a 4f level between them.", "The slopes leave out spin–orbit coupling, which can change them.", "The remaining notes are on the crystal's structure and ground state.", "Er is calculated as trivalent, with its 4f electrons held in the core, so their moment and levels are left out. Its PAW file is pslibrary's, regenerated with an added f projector that was set by agreement with VASP.", "Without spin–orbit coupling, a narrow gap in r²SCAN+rVV10 of a compound of Sb, Te, Hg or Tl can be too wide as well as too narrow.", "With spin–orbit coupling a gap in r²SCAN+rVV10 is usually too narrow, so it needn't be nearer the real one than the gap without.", "The ground state's values with spin–orbit coupling are our DFT code's without it, plus the changes that VASP finds in r²SCAN, since our DFT code can't add it with our PAW files that hold 4f electrons in the core."], "caution": "The crystal's structure or ground state is in some doubt; see the notes after the results.", "structure": {"cell": {"a": 4.369, "c": 24.278}, "sites": [["Tl", "3a", 0, 0, 0], ["Er", "3b", 0, 0, 0.5], ["Te", "6c", 0, 0, 0.2377]], "relaxed_in": "r²SCAN+rVV10", "starting_structure": "a calculated one from the Materials Project"}, "values": {"gap_slope_with_pressure_meV_per_GPa": -143, "gap_slope_with_log_volume_eV": 5.34, "least_direct_gap_slope_with_log_volume_eV": 3.87, "hydrostatic_bulk_modulus_GPa": 37.2}, "ground_state": {"method": "r²SCAN+rVV10", "program": "our DFT code", "energy_above_hull_meV_per_atom": 0, "band_gap_eV": 0.75, "band_gap_with_spin_orbit_eV": 0.62, "magnetic_order_without_4f_moments": "none"}, "notes_on_the_results": {"notes": ["With 2% less and more volume (steps of 0.02 in ln V), and the shape and atoms relaxed, the pressure changes by +0.77 and −0.71 GPa, which is a bulk modulus of 37.2 GPa. Each 1% of volume changes a by 0.34% and c by 0.32%.", "The r²SCAN+rVV10 gap changes by −110 meV when squeezed and by +103 meV when stretched, so dE/d ln V is 5.34 eV and dE/dP is −143.5 meV per GPa.", "The least direct gap changes by −80 meV when squeezed and by +75 meV when stretched, so its dE/d ln V is 3.87 eV and its dE/dP is −104.0 meV per GPa.", "The remaining notes are on the crystal's structure and ground state.", "The ground state's band edges weren't searched for again with spin–orbit coupling, so its gap with that may be too wide."]}, "run_times": {"this_property": ["Our DFT code, r²SCAN+rVV10 relaxation in a fixed cell, 5 runs (4 atoms, 338 k-points): from 10 s (1 step) to 18 s (3 steps) on 4 vCPUs (AMD EPYC), summing to 69 s.", "Our DFT code, r²SCAN+rVV10 single point with band energies, 3 runs (4 atoms, 196 k-points, bands at 41 k-points): 9 to 10 s each on 4 vCPUs (AMD EPYC), summing to 28 s.", "Together these used 6.5 vCPU-minutes."]}}